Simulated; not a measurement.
{"formula": "Zr2Pd5Pt", "space_group": "Pbam", "property": "optical response and colour of a metal", "method": {"name": "r²SCAN", "program": "dft", "known_error": "In our tests on 21 metals, its reflectance near 633 nm missed the measured one by 4 percentage points in the median, but by 19 to 28 in copper, TiN and AuAl₂, and in an earlier test by 38 in VN."}, "notes": ["The spectrum is that of independent particles, without local fields or spin–orbit coupling. The free electrons' damping isn't calculated, but taken as 0.1 eV. The transitions between bands are smeared by 0.1 eV, and their lifetimes, which would smooth peaks and dips, are left out.", "A reflectance is a flat surface's at normal incidence, and the colour is that of its mirror reflection in daylight. They and ε are means over polarisations. The film is free-standing and has that mean ε, and the sunlight is AM1.5G. The sphere is far smaller than the wavelength, and a value for a range is a mean over photon energy.", "The lowest plasmon is taken as the first energy at which ε₁ rises through zero with an ε₂ under 2, or under 5 if that zero is sharp. The strongest peak of energy loss can lie far higher. Over 8 eV ε₁ often grazes zero, so the plasmon can be many eV wide, and another zero could have counted. Its energy hasn't been tested against measurement."], "structure": {"cell": {"a": 5.669, "b": 11.343, "c": 3.987}, "sites": [["Zr", "4g", 0.2458, 0.3758, 0], ["Pd", "2b", 0, 0, 0.5], ["Pd", "4g", 0.2464, 0.1259, 0], ["Pd", "4h", 0.0036, 0.7498, 0.5], ["Pt", "2d", 0, 0.5, 0.5]], "relaxed_in": "r²SCAN", "starting_structure": "a calculated one from the Alexandria database"}, "values": {"unscreened_plasma_energy_of_free_electrons_eV": 2.46, "polarisation_of_plasmon_and_onset": "none, as they are those of the mean ε", "lowest_plasmon_eV": 9.43, "interband_onset_eV": null, "reflectance_percent": {"450 nm": 68, "550 nm": 63, "633 nm": 61, "650 nm": 60}, "permittivity_at_633_nm": {"ε1": 33, "ε2": 41}, "interband_ε2": {"0.5 eV": 8.9, "0.75 eV": 9.2, "1 eV": 12, "1.25 eV": 15, "1.5 eV": 20, "2 eV": 44, "3 eV": 20, "5 eV": 8.5}, "colour_CIELAB": {"L*": 83, "a*": 0, "b*": -3, "C*": 3}, "sunlight_absorbed_by_an_opaque_piece_percent": 43, "daylight_through_a_10_nm_film_percent": 8, "width_of_hyperbolic_range_eV": 0.0, "absorption_of_a_small_sphere_in_water_um2_per_um3": {"400 to 700 nm": 6.9, "700 to 1350 nm": 1.5}, "mean_interband_ε2_from_800_to_2500_nm": 13}, "ground_state": {"method": "r²SCAN", "program": "dft", "energy_above_hull_meV_per_atom": 16, "magnetic_order": "none"}, "notes_on_the_results": {"notes": ["The free electrons' plasma energy is 2.46 eV (2.5 along a, 2.5 along b and 2.4 along c). The mean ε₁ first rises through zero at 0.40 eV, but with an ε₂ of 17 that is too damped to count as a plasmon. The lowest zero that is sharp, or has little loss, is the plasmon at 9.43 eV.", "Up to 8 eV, the mean ε₂ of the transitions between bands has local peaks of 47 at 2.2 eV and 20 at 3.8 eV. It is already over 1 at 0.3 eV, the lowest energy that is looked at, so no onset is given. A clear window, in which it stays under 1 just above the plasmon, is looked for only where the plasmon lies under 5 eV.", "The absorption of a small sphere of it in water has no strong, clear peak between 0.5 and 5 eV, but rises to 56 μm² per μm³ by 5 eV. The sphere's plasmon needs ε₁ near −3.5 and a small ε₂.", "From 3.48 eV to 3.54 eV, ε₁ is negative for one polarisation and positive for another. But to count as hyperbolic it has to be larger in size than ε₂ in both, and no such range is 0.05 eV wide. Within that stretch it comes nearest at 3.52 eV, where ε is −0.89 + 19i along a, −0.51 + 19i along b and 0.15 + 19i along c."]}, "run_times": {"this_property": ["r²SCAN single point with independent-particle optics (16 atoms, 240 k-points, 120-point k-mesh for the optics, 293 bands, k·p interpolation between the k-points): 9.4 min on 4 vCPUs (Intel Xeon)."]}}